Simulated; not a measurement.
{"compound": "Pd(C9H5F5NO)2", "formula": "C18H10F10N2O2Pd", "g_per_mol": 582.7, "ligands_with_charges_guessed_from_their_bond_lengths": {"C9H5F5NO": "[O-]C(=Cc1ccccn1)C(F)(F)C(F)(F)F, bound by 1 N and 1 O"}, "crystal": "The start is a measured structure (at 293 K, Lisa Brückmann et al., 2012, doi:10.1021/ic201996r; COD 4327862). As it's used here, it's in P2_1/c and is made of molecules, with 2 C18H10F10N2O2Pd in a primitive cell.", "method": "Plane-wave PAW DFT in VASP 6.6.1, at 520 eV, without spin–orbit coupling. rev-vdW-DF2 relaxed the crystal, with its cell and in its starting symmetry unless a mode at Γ proved clearly unstable, and the free molecule. r²SCAN-D4, r²SCAN+rVV10 and, in all but the dearest crystals, PBE0-D4 are single points on those structures. The compound is taken to stay this crystal and to evaporate whole: melting, other crystal forms, the loss of a ligand and decomposition weren't calculated, so a value doesn't show that it can be sublimed. Each molecule is in a cube that keeps it over 9 Å from its images, with a dipole correction. The crystal's k-mesh is 3×2×2 for its energies, in a primitive cell of 5.9×11.4×13.9 Å. PBE0's exact exchange is cut off at 7 Å in both phases. No larger or smaller molecule was tried in the vapour. Every method shares rev-vdW-DF2's harmonic vibrations. The crystal has no thermal expansion or disorder, which overstates the entropy of sublimation and the pressure. The gas is ideal, with one conformer and any mirror image. Above its melting point the real pressure is the liquid's, which is lower. The vibrations come from finite differences, of 0.007 Å in the gas and 0.007 Å in the crystal, in a cell of 172 atoms at one k-point, with Phonopy and no dipole–dipole correction. Imaginary modes count as real, and none as under 8 cm⁻¹. By our own approximation, each group that can turn has a weak further spring, so that its entropy tends to a free rotor's and doesn't grow without limit.", "known_errors": ["In a check against measurements, rev-vdW-DF2 met our marks for enthalpies and temperatures, but missed our mark for changes between like compounds. They're mostly halides, carbonyls, cyclopentadienyls and β-diketonates, with no amide or alkoxide. Some vibrations, single points and gases' shapes were redone after its first scores.", "On 69 measured crystals the enthalpy's mean error was 13% in rev-vdW-DF2, 13% in r²SCAN-D4, 19% in r²SCAN+rVV10 and 11% in PBE0-D4, with biases of +8%, +3%, +17% and +3%. Part of that is the measurements', as two of one compound differ by 13% on average, in the 39 that have several. In rev-vdW-DF2 the change between 92 like pairs was off by 14 kJ/mol (81% of its mean size), with the right sign in 40 of the 53 changes of 10 kJ/mol or more.", "On 29, the kelvins at which a measured pressure is reached were off by 8%, 12%, 8% and 12%, in that order of methods, and the pressures by a mean 1.0, 1.6, 1.0 and 1.7 powers of ten. For the 16 metal-organics, hypothetical packings included, log10 of the calculated pressure over the measured one averaged +1.2, +1.9, +0.1 and +2.4, and 9 M(acac)3's entropies of sublimation were 12 to 20% too high, which r²SCAN+rVV10's high enthalpies offset.", "Hypothetical packings were off by 24% in 25 enthalpies and 15% in 6 temperatures, in rev-vdW-DF2. The worst temperature, ZrBr4's, was off by -44%.", "A second DFT program, our DFT code, repeated 44 early crystals' static energies on the same structures. It differed by a mean 1.5% in r²SCAN+rVV10, but was always lower in rev-vdW-DF2: by 4 to 7% for compounds with carbon, and by up to 18% for halides.", "In small crystals, 680 eV (six tested) or finer grids (five) moved the static energies by 0.6% at most. Another 3 Å on the least vacuum and the mesh's least repeat (eleven) moved them by up to 0.3%, or 2% in SbI3. A larger cell for the vibrations moved six crystals' entropies by up to 1.6%, and their lowest optical modes by up to 7%, but in 39 whose first cell had forces of over 0.04 eV/Å it moved the entropy by up to 6%, and in 17 of those a low mode by 10 to 58%. ", "For a random 30 early molecules of over 35 atoms, a longer search of the gas's shapes, from another seed, gained at most 0.6 kJ/mol (0.3% of the static energy). "], "spin": {"net_unpaired_electrons": "0", "about": "No other spin of the crystal's own molecule was calculated."}, "sublimation": [{"change": "Pd(C9H5F5NO)2, crystal → Pd(C9H5F5NO)2, gas", "static_energy_kJ_per_mol": {"rev-vdW-DF2": 156.1, "r²SCAN-D4": 154.4, "r²SCAN+rVV10": 178.2, "PBE0-D4": 148.3, "range": "29.9 kJ/mol, 19% of their mean size"}, "enthalpy_at_298_K_kJ_per_mol": {"rev-vdW-DF2": 151.9, "r²SCAN-D4": 150.2, "r²SCAN+rVV10": 174.1, "PBE0-D4": 144.2, "range": "29.9 kJ/mol, 19% of their mean size"}, "entropy_at_298_K_and_1_bar_J_per_mol_K": 267, "zero_point_change_kJ_per_mol": -3.0}], "vapour_pressure_over_the_crystal": {"°C": [25, 150, 200, 250], "log10_Pa": {"r²SCAN-D4": [-7.4, 0.4, 2.3, 3.8], "r²SCAN+rVV10": [-11.5, -2.6, -0.3, 1.5], "PBE0-D4": [-6.3, 1.1, 3.0, 4.4]}, "K_at_which_it_is_133_Pa_(1_Torr)": {"rev-vdW-DF2": 474, "r²SCAN-D4": 469, "r²SCAN+rVV10": 545, "PBE0-D4": 449, "range": "96 K, 20% of their mean size"}}, "parts_of_the_first_static_energy_kJ_per_mol": {"parting_the_rigid_molecules_in_rev-vdW-DF2": 161.6, "their_relaxing_in_the_gas_in_rev-vdW-DF2": -5.6, "the_D4_term_of_r²SCAN-D4": 97.5, "the_D4_term_of_PBE0-D4": 169.2}, "in_rev-vdW-DF2": {"mean_bonds_Å": {"measured": {"Pd–O": 1.985, "Pd–N": 2.042}, "relaxed_crystal": {"Pd–O": 2.0, "Pd–N": 2.047}, "gas": {"Pd–O": 1.99, "Pd–N": 2.054}}, "crystal": {"density_g_per_cm3": 2.081, "short_contacts_between_molecules_Å": {"C···H": 2.67, "F···H": 2.38, "C···C": 3.3, "Pd···C": 3.26}, "lowest_optical_modes_at_Γ_cm-1": "25 26 27 34 39 42 42 44 45 47 50 51", "space_group": "P2_1/c", "hall_symbol": "-P 2ybc", "cell_Å_and_degrees": [11.351, 5.9, 13.931, 90.0, 94.658, 90.0], "fractional_sites": "Pd 0.5000 0.5000 0.5000; F 0.9659 0.6995 0.3756; F 0.1036 0.7697 0.2774; F 0.1068 0.4508 0.3593; F 0.1264 0.0170 0.4443; F 0.1266 0.7014 0.5314; O 0.3285 0.5628 0.4663; N 0.5500 0.7531 0.4113; C 0.6382 0.1131 0.3084; C 0.7083 0.9229 0.3315; C 0.5231 0.1159 0.3343; C 0.3556 0.9406 0.4056; C 0.6612 0.7484 0.3829; C 0.4776 0.9323 0.3852; C 0.2924 0.7651 0.4397; C 0.0824 0.6747 0.3635; C 0.1593 0.7930 0.4464; H 0.6732 0.2560 0.2698; H 0.7990 0.9107 0.3120; H 0.4642 0.2581 0.3152; H 0.3091 0.0989 0.3880; H 0.7142 0.6013 0.4061"}, "gas": {"Pd(C9H5F5NO)2": {"search": "The learned potential OrbMol-v2 relaxed 24 shaken starts, with any groups turned, and no other isomer tried. DFT relaxed the shape that it has in the crystal's start, and the potential's lowest. The second ended lower, by 1.7 kJ/mol.", "ligand_atoms_at_bonding_distance": "Pd has 2 N and 2 O", "dipole_D": 1.28, "symmetry_within_0.3_Å": {"symmetry_number": 2, "is_chiral": true}, "lowest_modes_cm-1": "13 13 16 32 38 44 46 54 64 82 96 117", "structure_Å": "Pd -0.450 0.224 0.410; F 0.396 1.618 -4.179; F -1.539 0.646 -3.792; F -1.423 2.333 -5.187; F 3.536 -3.404 3.245; F 3.151 -1.476 2.270; F 2.886 -3.348 1.147; F -0.660 4.042 -3.272; F -2.539 2.988 -2.731; F 1.165 -2.212 4.033; F 0.982 -4.179 3.017; O -1.198 1.347 -1.054; O 0.374 -0.918 1.815; N 0.806 1.723 1.035; N -1.712 -1.274 -0.211; C 2.614 3.629 1.995; C -3.464 -3.208 -1.220; C 2.250 2.533 2.784; C -3.632 -1.857 -1.542; C 2.041 3.764 0.746; C -2.433 -3.561 -0.374; C 0.492 3.062 -1.006; C -0.549 -3.019 1.081; C 1.355 1.613 2.267; C -2.741 -0.935 -1.022; C 1.108 2.815 0.264; C -1.554 -2.585 0.156; C -0.573 2.386 -1.528; C 0.268 -2.215 1.823; C -0.936 1.835 -4.026; C 2.735 -2.761 2.361; C -1.175 2.836 -2.857; C 1.247 -2.844 2.811; H 3.328 4.370 2.359; H -4.136 -3.969 -1.621; H 2.657 2.380 3.783; H -4.434 -1.514 -2.196; H 2.280 4.615 0.108; H -2.278 -4.599 -0.080; H 0.867 3.919 -1.563; H -0.482 -4.092 1.246; H 1.072 0.726 2.830; H -2.814 0.121 -1.272"}}}, "doubts": ["Some of these results are doubtful; see the notes after them."], "notes_on_the_results": {"doubts": ["Free Pd(C9H5F5NO)2 has 2 modes under 15 cm⁻¹ in size. Unless it's only a group's turning, such a mode swings too far in the harmonic model, and each may overstate the pressure two to four times."]}, "run_times": ["r²SCAN single point on a molecule, to choose its spin, in VASP (43 atoms): 76 s on 16 vCPUs (AMD EPYC).", "rev-vdW-DF2 relaxation of a crystal and its cell in VASP (86 atoms): 754 s on 16 vCPUs (Intel Xeon).", "rev-vdW-DF2 force constants of a crystal by finite differences in VASP, 3 runs (172 atoms): 5,827 to 6,899 s each on 16 vCPUs (AMD EPYC).", "phonons and free energies from the force constants, in Phonopy (86 atoms): 5 s on 4 vCPUs (AMD EPYC).", "single points on a crystal, up to r²SCAN+rVV10, in VASP (86 atoms): 720 s on 16 vCPUs (AMD EPYC).", "single points on a crystal, up to PBE0, in VASP (86 atoms): 6,953 s on 32 vCPUs (AMD EPYC).", "rev-vdW-DF2 single point on a molecule in its crystal's shape, in VASP (43 atoms): 193 s on 16 vCPUs (AMD EPYC).", "a search of a molecule's shapes, with the learned potential OrbMol-v2 (43 atoms): 53 s on 8 vCPUs (Intel Xeon).", "rev-vdW-DF2 relaxation of a molecule in VASP, 2 runs (43 atoms): 1,828 to 2,537 s each on 16 vCPUs (AMD EPYC).", "rev-vdW-DF2 force constants of a molecule by finite differences in VASP, 6 runs (43 atoms): 3,354 to 4,505 s each on 16 vCPUs (AMD EPYC).", "single points on a molecule, up to r²SCAN+rVV10, in VASP (43 atoms): 624 s on 16 vCPUs (AMD EPYC).", "single points on a molecule, up to PBE0, in VASP (43 atoms): 929 s on 16 vCPUs (AMD EPYC)."]}